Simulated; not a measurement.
{"formula": "Ba2SiSe4", "space_group": "P2_1/c", "property": "band gap", "method": {"name": "HSE06, without phonons or spin–orbit coupling, but for the values that name the coupling", "program": "dft", "known_error": "In our tests on 150 semiconductors to which it gave 1 to 4 eV, HSE06 missed the measured gap by 0.3 eV on average, and was up to about 1 eV too narrow in ionic ones."}, "notes": ["In our tests on 16 gaps under 4 eV, HSE06 with the coupling was 0.2 eV narrower than measured on average, and it can be 1 eV narrower in an ionic crystal."], "caution": "The crystal's structure or ground state is in some doubt; see the notes after the results.", "values": {"band_gap_eV": 3.14, "gap_type": "direct", "valence_top_at": "Γ", "conduction_bottom_at": "Γ", "least_direct_gap_eV": 3.14, "band_gap_with_spin_orbit_eV": 3.09}, "structure": {"cell": {"a": 8.462, "b": 8.95, "c": 12.228, "beta": 114.26}, "sites": [["Ba", "4e", 0.0381, 0.167, 0.3431], ["Ba", "4e", 0.4074, 0.1176, 0.1576], ["Si", "4e", 0.2999, 0.6888, 0.9936], ["Se", "4e", 0.093, 0.6342, 0.4606], ["Se", "4e", 0.2612, 0.0043, 0.6028], ["Se", "4e", 0.2716, 0.6153, 0.809], ["Se", "4e", 0.4366, 0.1981, 0.9017]], "relaxed_in": "r²SCAN+rVV10", "starting_structure": "a guess, made by putting other elements into another crystal's structure, and relaxing or resizing it with learned potentials"}, "ground_state": {"method": "r²SCAN+rVV10", "program": "dft", "energy_above_hull_meV_per_atom": 25, "band_gap_eV": 2.65, "magnetic_order": "none"}, "notes_on_the_results": {"notes": ["The gap with spin–orbit coupling is HSE06's, less the 0.05 eV that the coupling takes from the gap in r²SCAN on this structure.", "The remaining notes are on the crystal's structure and ground state.", "The crystal lies 25 meV per atom above another structure of this formula, one from the Materials Project in space group P2_1/m."]}, "run_times": {"this_property": ["HSE06 single point with band energies (28 atoms, 12 k-points, bands at 6 k-points): 63 s on 32 vCPUs (Intel Xeon).", "r²SCAN single point (28 atoms, 12 k-points): 28 s on 4 vCPUs (Intel Xeon).", "r²SCAN single point (28 atoms, 54 k-points): 26 s on 16 vCPUs (Intel Xeon).", "r²SCAN single point with band energies, 2 runs (28 atoms, 12 k-points): 18 s (bands at 12 k-points) and 87 s (bands at 59 k-points) on 16 vCPUs (Intel Xeon).", "r²SCAN+SOC single point with band energies (28 atoms, 12 k-points, with a search for the band edges over many further k-points): 32 s on 16 vCPUs (AMD EPYC).", "Together these used 79 vCPU-minutes.", "Of these, the runs added for a study of the band edges with spin–orbit coupling (methods run: r²SCAN, r²SCAN+SOC) used 45 vCPU-minutes.", "A calculation may also rest on runs that weren't added for it."]}}